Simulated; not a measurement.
{"formula": "CaNiCu", "space_group": "Cm", "property": "plasma frequency and Fermi velocity", "method": {"name": "r²SCAN", "program": "The DFT code and BoltzTraP2 26.3.1", "known_error": "In our tests on 28 metals, its plasma frequencies missed the measured ones by 13% in the median and were mostly too high, most of all in the magnets Fe and FeSn, at 1.7 and 2.6 times the measured."}, "notes": ["BoltzTraP2 interpolated the bands from 580 irreducible k-points. The sums over the Fermi surface are at 300 K, without spin–orbit coupling. The plasma frequency is Drude's, unscreened. All electrons are taken to have one mean free path λ, which isn't calculated. Correlations that make electrons heavier are left out."], "caution": "The crystal's structure or ground state is in some doubt; see the notes after the results.", "values": {"plasma_frequency_eV": 3.5, "rms_fermi_velocity_1e5_m_per_s": 4.1, "resistivity_times_mean_free_path_1e-16_ohm_m2": 18.3, "lowest_plasma_frequency_eV": 2.92, "highest_plasma_frequency_eV": 3.94, "resistivity_times_mean_free_path_along_best_axis_1e-16_ohm_m2": 13.5, "resistivity_times_mean_free_path_along_worst_axis_1e-16_ohm_m2": 29.9}, "structure": {"cell": {"a": 10.328, "b": 4.039, "c": 5.593, "beta": 110.31}, "sites": [["Ca", "2a", 0, 0, 0], ["Ca", "2a", 0.2176, 0, 0.6113], ["Ni", "2a", 0.3128, 0, 0.1786], ["Ni", "2a", 0.71, 0, 0.991], ["Cu", "2a", 0.506, 0, 0.5954], ["Cu", "2a", 0.8856, 0, 0.4108]], "relaxed_in": "r²SCAN", "starting_structure": "a calculated one from the Alexandria database"}, "ground_state": {"method": "r²SCAN", "program": "dft", "energy_above_hull_meV_per_atom": 53, "magnetic_order": "none"}, "notes_on_the_results": {"notes": ["The plasma frequency is 3.94 eV at 29° from the normal to the ab plane, 3.55 along b and 2.92 at 6° from [10−1], with a root mean square of 3.50. On their own k-mesh, these sums have 0.51 states per eV and atom at the Fermi level.", "The resistivity times λ is 13.5 × 10⁻¹⁶ Ω m² at 29° from the normal to the ab plane, 17.8 along b and 29.9 at 6° from [10−1], with a harmonic mean of 18.3.", "The remaining notes are on the crystal's structure and ground state.", "Another structure of this formula, one from OQMD in space group Imma, lies 46 meV per atom below the crystal."]}, "run_times": {"this_property": ["r²SCAN single point with band energies (6 atoms, 420 k-points, bands at 186 k-points): 58 s on 4 vCPUs (Intel Xeon).", "r²SCAN single point with band energies, 2 runs (6 atoms, 420 k-points): 13 s (bands at 320 k-points) and 30 s (bands at 580 k-points) on 16 vCPUs.", "BoltzTraP2, band interpolation and Boltzmann transport, 2 runs (6 atoms, 5 bands): 4 s (186 irreducible k-points) and 6 s (580 irreducible k-points) on 4 vCPUs (Intel Xeon).", "Together these used 16 vCPU-minutes."]}}